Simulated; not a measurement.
{"formula": "La8RuIn3", "space_group": "P6_3mc", "property": "electric field gradients and quadrupole couplings", "method": {"name": "r²SCAN", "program": "dft", "known_error": "In our tests on 74 crystals, 83 quadrupole couplings of various elements lay typically 10% from the measured ones, and within 25% four times in five, though small ones can be far off."}, "notes": ["The gradients are for atoms at rest. Vzz is the tensor's principal value of largest size. A coupling is the size of eQVzz/h, for the isotope's tabulated quadrupole moment Q (Stone, IAEA, INDC(NDS)-0833, 2021). A site's number counts its element's sites in the structure's order.", "Spin–orbit coupling is left out, which can move the gradients at and beside In. In our tests it moved some heavy elements' by next to nothing, and Bi's in Bi₂Se₃ by over half."], "caution": "Some of these results are doubtful; see the notes after them.", "values": {"sites": {"La1": {"Vzz_1e21_V_per_m2": 2.63, "asymmetry": 0.0, "isotope": "139La", "quadrupole_coupling_size_MHz": 13.1, "highest_NQR_line_MHz": 2.81}, "La2": {"Vzz_1e21_V_per_m2": 10.9, "asymmetry": 0.0, "isotope": "139La", "quadrupole_coupling_size_MHz": 54.5, "highest_NQR_line_MHz": 11.7}, "La3": {"Vzz_1e21_V_per_m2": -5.6, "asymmetry": 0.56, "isotope": "139La", "quadrupole_coupling_size_MHz": 27.9, "highest_NQR_line_MHz": 5.78}, "La4": {"Vzz_1e21_V_per_m2": 5.11, "asymmetry": 0.69, "isotope": "139La", "quadrupole_coupling_size_MHz": 25.5, "highest_NQR_line_MHz": 5.18}, "Ru": {"Vzz_1e21_V_per_m2": 4.21, "asymmetry": 0.0, "isotope": "101Ru", "quadrupole_coupling_size_MHz": 46.8, "highest_NQR_line_MHz": 14.0}, "In": {"Vzz_1e21_V_per_m2": -3.14, "asymmetry": 0.54, "Vzz_axis": "at 64° to its shortest bond (to La)", "isotope": "115In", "quadrupole_coupling_size_MHz": 58.7, "highest_NQR_line_MHz": 9.55}}}, "structure": {"cell": {"a": 11.081, "c": 7.218}, "sites": [["La", "2a", 0, 0, 0], ["La", "2b", "1/3", "2/3", 0.1043], ["La", "6c", 0.1745, 0.8255, 0.7846], ["La", "6c", 0.4612, 0.5388, 0.5058], ["Ru", "2b", "1/3", "2/3", 0.7192], ["In", "6c", 0.164, 0.836, 0.2541]], "relaxed_in": "r²SCAN", "starting_structure": "a guess, made by putting other elements into another crystal's structure, and relaxing or resizing it with learned potentials"}, "ground_state": {"method": "r²SCAN", "program": "dft", "energy_above_hull_meV_per_atom": 0, "magnetic_order": "none"}, "notes_on_the_results": {"notes": ["By Löwdin's projections, In's p orbital along the axis of Vzz holds 0.84 electrons, and the two across it 0.82 each on average. These counts move charge from anions to cations, so they compare only between sites with like neighbours, and to about 0.03 electron. In our tests an imbalance of under 0.2 electron followed the gradient poorly.", "At La1, La2, La3, La4 and Ru, a coarser mesh of k-points may change the gradient by up to a quarter, or by 0.04 × 10²¹ V/m² where it is small."]}, "run_times": {"this_property": ["r²SCAN single point with electric field gradients, 2 runs (24 atoms): 39 s (175 k-points) and 66 s (324 k-points) on 16 vCPUs (Intel Xeon).", "r²SCAN single point (24 atoms, 175 k-points): 97 s on 16 vCPUs (Intel Xeon).", "Together these used 54 vCPU-minutes."]}}